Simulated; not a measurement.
{"formula": "HoCuS2", "space_group": "Pnma", "property": "refractive index and optical absorption", "method": {"name": "r²SCAN by independent particles, moved to HSE06's gap, without excitons, local fields, phonons or spin–orbit coupling", "program": "our DFT code"}, "notes": ["The 4f electrons of Ho are held in the core, so every transition from or to them is missing, and the real crystal can absorb light below these onsets.", "The onsets share the error of HSE06's gap. In our tests on 80 compounds of Cu or Ag, HSE06 missed the measured gap by 0.35 eV on average, and was usually too narrow.", "The remaining notes are on the crystal's structure and ground state.", "Ho is calculated as trivalent, with its 4f electrons held in the core, so their moment and levels are left out. Its PAW file is pslibrary's, regenerated with an added f projector that was set by agreement with VASP.", "r²SCAN puts Cu's and Ag's filled d levels too high, so such a compound's gap is typically 0.6 to 1.1 eV too narrow, and can close."], "structure": {"cell": {"a": 13.345, "b": 3.925, "c": 6.225}, "sites": [["Ho", "4c", 0.1341, 0.25, 0.0007], ["Cu", "4c", 0.4562, 0.25, 0.1228], ["S", "4c", 0.2964, 0.25, 0.258], ["S", "4c", 0.4605, 0.25, 0.7453]], "relaxed_in": "r²SCAN", "starting_structure": "a calculated one from the Materials Project"}, "values": {"refractive_index_at_long_wavelengths": 2.59, "electronic_permittivity": 6.68, "refractive_index_at_589_nm": 2.79, "refractive_index_at_589_nm_by_polarisation": {"along a": 2.67, "along b": 2.84, "along c": 2.85}, "birefringence_at_long_wavelengths": 0.12, "birefringence_at_589_nm": 0.182, "abbe_number": null, "onset_of_direct_absorption_at_1_per_μm_eV": 2.94, "onset_above_band_gap_eV": 0.31, "onset_of_direct_absorption_at_10_per_μm_eV": 3.31, "direct_absorption_at_589_nm_per_μm": 0, "efficiency_of_an_ideal_solar_cell_0.5_μm_thick_by_direct_absorption_percent": 4.9}, "ground_state": {"method": "r²SCAN", "program": "our DFT code", "energy_above_hull_meV_per_atom": 0, "magnetic_order_without_4f_moments": "none"}, "notes_on_the_results": {"notes": ["Every transition is moved up by 0.74 eV, which makes the least direct gap 2.70 eV, as in HSE06. The band gap in HSE06 is 2.62 eV, and without phonons nothing is absorbed between the two.", "The transition across r²SCAN's least direct gap, at Γ, is forbidden or nearly so: its Kane energy 2|p|²/m is under 0.01 eV. The first transition at that point whose mean Kane energy is 1 eV or more lies 0.68 eV higher.", "Some polarisation reaches 1 per μm at 2.90 eV, and at 3.02 eV all of them do, a spread of 0.12 eV. By axis, it is first reached at 3.02 eV along a, 2.90 eV along b and 2.96 eV along c.", "Up to 10 eV, the mean ε₂, smoothed, has peaks of 8.5 at 3.8 eV, 6.9 at 6.2 eV and 7.4 at 7.4 eV.", "The mean index rises by 0.2019 from 656 to 486 nm, for an Abbe number of 8.9, which doesn't count, since the crystal absorbs at or near those wavelengths.", "Sunlight (AM1.5G) offers 4.8 mA/cm² above the band gap of 2.62 eV, of which a film 500 nm thick on a mirror, with no reflection at its front, absorbs 2.3 by direct transitions. With only the radiative loss of a perfect absorber with that gap, a film's efficiency would be 4.9%.", "The remaining notes are on the crystal's structure and ground state.", "The crystal's relaxation began in space group P2_12_12_1 with 16 atoms in the primitive cell, and ended within 0.03 Å of the higher symmetry of space group Pnma."], "on_the_method": {"known_error": "We have no test with 4f electrons held in the core, and in our tests on 54 other crystals with direct gaps over 1.2 eV, it missed the refractive index measured below the gap by 3% on average."}}, "run_times": {"this_property": ["Our DFT code, HSE06 single point with band energies (16 atoms, 30 k-points, bands at 6 k-points): 6.5 min on 16 vCPUs (Intel Xeon).", "Our DFT code, r²SCAN single point with independent-particle optics, 2 runs (16 atoms, 60 k-points): 28 s (1 k-point for the optics, 46 empty bands) and 8.6 min (83 empty bands) on 4 vCPUs (AMD EPYC).", "Together these used 2.3 vCPU-hours."]}}